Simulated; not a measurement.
{"formula": "Y8RhPd2", "space_group": "C2/m", "property": "magnetic ground state among collinear orders", "method": {"name": "r²SCAN", "program": "dft", "known_error": "On metals with no moment on V to Ni or in an f shell in our tests, it told rightly whether a magnet has a net moment or is an antiferromagnet in 4 of 7, gave moments to 7 of 18 that have no magnetic order, and made weak magnets' moments several times too large. Its competing phases and elements may have used any of our builds. Put on one zero, their energies agreed within 0.13 meV per atom in nine of ten, but about one magnetic run in fifty ended in another state."}, "notes": ["The moments are spins alone, and a site's is that within a sphere whose radius is about 0.4 of its atom's shortest bond.", "A label such as Y1 counts that element's sites, in the structure's order.", "The polarisation is averaged over about 0.1 eV."], "caution": "Some of these results are doubtful; see the notes after them.", "values": {"magnetic_order": "ferromagnetic", "kind_of_order_is_decided_in_this_method": true, "net_moment_μB_per_formula_unit": 0.46, "magnetisation_T": 0.019, "site_moments_μB": {"Y1": 0.09, "Y4": 0.03}, "spin_polarisation_at_fermi_level_percent": 1, "list_of_orders": [{"order": "parallel spins", "energy_meV_per_magnetic_atom": 0}, {"order": "no moments", "energy_meV_per_magnetic_atom": 8.1}]}, "structure": {"cell": {"a": 17.342, "b": 5.129, "c": 6.74, "beta": 105.8}, "sites": [["Y", "4i", 0.0897, 0, 0.4395], ["Y", "4i", 0.165, 0, 0.9741], ["Y", "4i", 0.2976, 0, 0.681], ["Y", "4i", 0.4663, 0, 0.2088], ["Rh", "2a", 0, 0, 0], ["Pd", "4i", 0.3115, 0, 0.2782]], "relaxed_in": "r²SCAN", "starting_structure": "a calculated one from the Alexandria database"}, "ground_state": {"method": "r²SCAN", "program": "dft", "energy_above_hull_meV_per_atom": 59}, "notes_on_the_results": {"notes": ["By their coarse meshes of k-points, the list's energies can be several meV off.", "DFT often gives a metal weak moments that the real one lacks, so this one's may not be real.", "This is the lowest state found from 11 collinear starts. The list's distances and energies, per magnetic atom, are from rougher runs with fewer k-points, on the structure relaxed from parallel spins. With the full k-points, and relaxed only where that promised a gain, the best other state lies 8.5 meV per magnetic atom higher. The atoms that count as magnetic here are 1/4 of the Y."]}}